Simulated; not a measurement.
{"formula": "La3FeAlS7", "space_group": "P6_3", "property": "a calculation that gave no result", "of": {"calculation": "a search for hops corrected by DFT", "settings": {"ion": "S", "by": "interstitial", "charge": 0, "directions": 1}}, "method": {"name": "a search for hops corrected by DFT, for the crystal as relaxed in r²SCAN", "program": "UPET 0.3.1, and the DFT code"}, "notes": ["The remaining notes are on the crystal's structure and ground state.", "r²SCAN can choose the wrong magnetic order, or give one to a crystal that really has none."], "caution": "The crystal's structure or ground state is in some doubt; see the notes after the results.", "structure": {"cell": {"a": 10.193, "c": 6.088}, "sites": [["La", "6c", 0.1406, 0.3738, 0], ["Fe", "2a", 0, 0, 0.2927], ["Al", "2b", "1/3", "2/3", 0.4209], ["S", "2b", "1/3", "2/3", 0.7849], ["S", "6c", 0.0871, 0.2284, 0.5481], ["S", "6c", 0.1014, 0.5815, 0.2764]], "relaxed_in": "r²SCAN", "starting_structure": "a calculated one from the Materials Project"}, "ground_state": {"method": "r²SCAN", "program": "dft", "energy_above_hull_meV_per_atom": 0, "magnetic_order": "antiferromagnetic", "kind_of_order_is_decided_in_this_method": false}, "notes_on_the_results": {"notes": ["No barrier is given for interstitial S in a neutral cell, since one candidate hop's saddle wasn't reached or wasn't sought, and the learned potential's rough energy halfway along it, 0.52 eV in this supercell, leaves open that this hop gives a lower path, once 0.18 eV is allowed for that energy's error. The search ran in the learned potential PET-OMat, in a supercell of 96 atoms that repeats every 11.9 Å, with the crystal's lattice held. The supercell is neutral, but its interstitial may pass charge to the crystal's bands, and a real one may be charged. In PET-OMat the perfect supercell is slightly unstable: relaxed from small random shifts, its atoms end up to 0.21 Å from their sites, and its energy falls by 1.3 meV per atom, or 0.12 eV in all. The hops are those of the distorted supercell, with one of each kind standing for the rest. As the potential relaxes it in this supercell, without DFT, the interstitial can rest in several forms. The lowest turned up only along one of the paths, and is at (0.01, 0.19, 0.34), with 1 Fe at 2.31 Å, 2 La at 2.83 to 2.89 Å and 1 S at 2.09 Å. Form A, which is 0.17 eV higher, is at (0.00, 0.19, 0.32), with 1 Fe at 2.33 Å, 2 La at 2.85 Å, 1 S at 2.09 Å and 1 more S at 2.80 Å. Form B, which is 0.27 eV higher, is a pair of S atoms 2.07 Å apart that share one S2 site. Form C, which is 0.35 eV higher, is a pair of S atoms 2.12 Å apart that share one S2 site. Form D, which is 0.56 eV higher, is a pair of S atoms 2.62 Å apart that share one S2 site (1 atom of Fe has moved 1.1 Å). Form E, which is 0.58 eV higher, is spread out, with 3 S atoms off their sites in place of 2, whose sites span 3.52 Å. Form G, which is 0.90 eV higher, is at (0.49, 0.05, 0.26), with 3 La at 2.83 to 2.99 Å, 1 S at 2.07 Å and 1 more S at 2.77 Å. Form F is 0.89 eV higher. In r²SCAN, the form that turned up along a path is the lowest, and form A is as low. As DFT relaxed form A, an atom moved 0.8 Å, so its energy may be another form's. As DFT relaxed the form that turned up along a path, an atom moved 0.8 Å, so its energy may be another form's. Energies are counted from the interstitial's lowest form, and the potential's values, in the same supercell, are in brackets. Those values, all of the potential's other figures below and the lengths of the hops come from structures that the potential relaxed and DFT didn't. The interstitial's hop calculated in r²SCAN is one from form A to form A, in which 2 atoms move together, by 2.14 and 1.55 Å, with its saddle at 0.29 eV (0.55). The potential's own energies, on structures that it relaxed and DFT didn't, give 0.55 eV in this supercell. Taken as they stand, DFT's give a path along c at 0.29 eV. That figure fails a check, so it may be far off, and doesn't count as a value. For such a defect a potential can be much farther from DFT than for a simple ion in a salt. In the supercell the potential has 0.55 eV for the saddle that limits its own easiest path, and on the same structures, with no atom moved, a second potential, MACE-MPA-0, has 0.59 eV.", "The remaining notes are on the crystal's structure and ground state.", "The magnetic order is undecided, since the states that were compared may fill their orbitals differently.", "A distortion to a lower symmetry strains the crystal by up to 0.6% and shifts atoms by up to 0.04 Å, which is averaged out in the structure that is given.", "Without a U, the gap in r²SCAN of a compound with moments on an open d shell can be several times too narrow."]}, "run_times": {"this_calculation": ["The learned potential PET-OMat, relaxations and nudged elastic bands for an interstitial's hops, then single points of the smaller cell in MACE-MPA-0 (97 atoms, at least 24 paths, minima and saddles relaxed again with 289 atoms): 4.2 h on 16 vCPUs (AMD EPYC).", "The learned potential PET-OMat, finite-difference Hessian to precondition DFT's steps, 3 runs (97 atoms): 56 to 58 s each on 4 vCPUs (Intel Xeon), summing to 2.9 min.", "r²SCAN single point, 29 runs (97 atoms, 3 k-points, spin-polarised): 46 s to 5.1 min each on 16 vCPUs, summing to 65 min.", "Together these used 85 vCPU-hours."]}}